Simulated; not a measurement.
{"formula": "La2MgN2", "space_group": "I4/mmm", "property": "band gap", "method": {"name": "HSE06, without phonons or spin–orbit coupling", "program": "dft", "known_error": "In our tests HSE06 closed several narrow gaps, of up to 0.3 eV, and an optical one of 0.75 eV. A zero can also be false where the real crystal has a lower symmetry."}, "notes": ["The calculation keeps the crystal's symmetry, so it could miss a gap that needs orbitals or charges to order, or atoms to pair."], "values": {"band_gap_eV": 0.0}, "structure": {"cell": {"a": 3.764, "c": 13.767}, "sites": [["La", "4e", 0, 0, 0.3407], ["Mg", "2a", 0, 0, 0], ["N", "4e", 0, 0, 0.1615]], "relaxed_in": "r²SCAN", "starting_structure": "a calculated one, made by putting other elements into a structure from the Materials Project or the Crystallography Open Database and relaxing it with the learned potential PET-OMat"}, "ground_state": {"method": "r²SCAN", "program": "dft", "energy_above_hull_meV_per_atom": 66, "band_gap_eV": 0.0, "magnetic_order": "none"}, "run_times": {"this_property": ["HSE06 single point with band energies (5 atoms, 147 k-points, bands at 8 k-points): 12 s on 16 vCPUs (AMD EPYC)."]}}